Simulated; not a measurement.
{"formula": "Ce3YN4", "space_group": "Cmmm", "property": "orbital make-up of the electronic states", "method": {"name": "r²SCAN, with Löwdin's projections of the states", "program": "our DFT code", "known_error": "In our tests on 61 crystals, our DFT code and VASP agreed within 0.05 eV on a centre and 1 point on a share nine times in ten, but another choice of orbitals often changes a share by 10 to 60% of itself, and typically moves a centre by 0.1 eV, or by 0.3 for an early metal's d and 0.7 for a metal's p."}, "notes": ["Our DFT code projects the states on free atoms' orbitals, made orthogonal by Löwdin's method, and our own script averages over energy, so counts and shares are approximate.", "A shell's centre is the mean energy of the middle 80% of its filled states, over all its element's atoms, and its marks are the means around their 10% and 90% points. Its count includes its share of the bonds, so a formally empty shell has one too.", "What a shell has below the lowest energy that is counted, as in the 2s bands of N, O and F, is left out, so its count can be short.", "Energies are from the Fermi level, and states are counted down to −12 eV. A shell may have gaps between its marks, so its centre is a mean and needn't be a level. Weight in a distant band can pull a mark far out, and the centre too.", "Densities of states are of both spins, and are converged to about 5%, except beside narrow peaks and in dips. Those at the Fermi level are averaged over about 0.1 eV, so beside a steep edge they take in its tail.", "The rest of the states lies in shells that aren't named, such as most elements' outer s, or in no orbital, as between the atoms. Most metals' empty p shells aren't projected on, so their neighbours' counts and shares take in part of that weight.", "The d shells of Ce and Y are wide enough to take in part of the neighbours' states, so their weight in the filled states and at the Fermi level can be too high.", "These states are calculated without spin–orbit coupling, which would split Ce 4f.", "The remaining notes are on the crystal's structure and ground state.", "r²SCAN leaves the 4f electron of trivalent Ce at the Fermi level, which can make an insulator a metal. A partly filled 4f shell has several states in r²SCAN, and a calculation can end in one that is up to 0.1 eV per atom above the lowest.", "r²SCAN can give a metal moments that are too large, or that the real one lacks, and can choose the wrong order."], "caution": "The crystal's structure or ground state is in some doubt; see the notes after the results.", "structure": {"cell": {"a": 7.127, "b": 10.064, "c": 3.557}, "sites": [["Ce", "2a", 0, 0, 0], ["Ce", "4f", 0.25, 0.25, 0.5], ["Y", "2b", 0.5, 0, 0], ["N", "4h", 0.2537, 0, 0.5], ["N", "4i", 0, 0.2531, 0]], "relaxed_in": "r²SCAN", "starting_structure": "a calculated one from the Alexandria database"}, "values": {"filled_shells": {"Ce 5d": {"electrons_per_atom": 1.6, "centre_eV": -2.91, "lower_mark_eV": -4.2, "upper_mark_eV": -0.7}, "Ce 4f": {"electrons_per_atom": 1.0, "centre_eV": -1.01, "lower_mark_eV": -3.1, "upper_mark_eV": -0.1}, "Y 4d": {"electrons_per_atom": 1.4, "centre_eV": -2.77, "lower_mark_eV": -4.0, "upper_mark_eV": -0.7}, "N 2p": {"electrons_per_atom": 4.0, "centre_eV": -2.94, "lower_mark_eV": -4.0, "upper_mark_eV": -2.0}}, "states_at_the_fermi_level_per_eV_per_atom": 0.86, "mean_states_per_eV_per_atom_in_ranges_from_the_fermi_level": {"−1.5 to 0 eV": 0.25, "−0.3 to 0 eV": 0.64, "0 to 0.3 eV": 0.66, "0 to 1.5 eV": 2.72}, "shares_at_the_fermi_level_percent": {"Ce 4f": 80, "Ce 5d": 13, "Y 4d": 4, "N 2p": 2, "the rest": 1}, "states_at_the_fermi_level_per_eV_per_atom_of_its_element": {"Ce 5d": 0.3, "Ce 4f": 1.84, "Y 4d": 0.25, "N 2p": 0.034}}, "ground_state": {"method": "r²SCAN", "program": "our DFT code", "energy_above_hull_meV_per_atom": 16, "magnetic_order": "ferromagnetic", "kind_of_order_is_decided_in_this_method": false}, "notes_on_the_results": {"notes": ["Within 1.5 eV of the Fermi level the density of states, per eV and atom and averaged over about 0.1 eV, is highest (5.09) at +1.00 eV. Within 1.5 eV of the Fermi level it is lowest (0.006) at −1.30 eV.", "The remaining notes are on the crystal's structure and ground state.", "The magnetic order is undecided, since the lowest states are too close to rank with confidence."]}, "run_times": {"this_property": ["Our DFT code, r²SCAN single point with density of states (8 atoms, 360 k-points, 2,592-point k-mesh for the density of states, spin-polarised): 72 s on 16 vCPUs (Intel Xeon)."]}}